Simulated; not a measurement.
{"formula": "Li2VOF4", "space_group": "Cc", "property": "Bader charges", "method": {"name": "r²SCAN+U (U = 1 eV on V), with Bader's analysis of the density", "program": "our DFT code", "known_error": "In our tests on over 100 crystals, our DFT code's and VASP's mean charges of an element differed by 0.01 e in the median, and by about 0.3 e at most, in perchlorates, where our DFT code's match a calculation with all the electrons."}, "notes": ["Sites are numbered by element in the order of the structure's list, and are given only where an element's atoms differ by 0.05 e or more.", "A Bader charge is not an oxidation state: in a salt it's usually smaller, and in an alloy it also counts how the atoms share the space.", "Our own script averages the atoms' charges, and gives any maximum of the density on a bond between two like atoms of a non-metal or metalloid to those atoms.", "The remaining notes are on the crystal's structure and ground state.", "In our tests on five chlorides and bromides, the gap in r²SCAN with a U was up to 1.5 eV too narrow. We have tested no fluoride, whose gap may be several eV too narrow.", "r²SCAN+U can choose the wrong magnetic order, or give one to a crystal that really has none.", "A U can give moments to a compound with one d electron that really has none, as it does the metal SrVO₃, and VO₂, whose ions really pair."], "caution": "The crystal's structure or ground state is in some doubt; see the notes after the results.", "structure": {"cell": {"a": 3.693, "b": 9.663, "c": 9.901, "beta": 90.64}, "sites": [["Li", "4a", 0, 0.1388, 0], ["Li", "4a", 0.0031, 0.1886, 0.6751], ["V", "4a", 0.0595, 0.1349, 0.3679], ["O", "4a", 0.002, 0.3447, 0.8584], ["F", "4a", -0.0015, 0.2255, 0.188], ["F", "4a", 0.0099, 0.0508, 0.5383], ["F", "4a", 0.4906, 0.4534, 0.3056], ["F", "4a", 0.4987, 0.1965, 0.9759]], "relaxed_in": "r²SCAN+U (U = 1 eV on V)", "starting_structure": "a calculated one from the Materials Project"}, "values": {"mean_charges_e": {"Li": 0.92, "V": 2.3, "O": -1.01, "F": -0.78}, "charges_of_unlike_sites_e": {"F1": -0.82, "F2": -0.76, "F3": -0.75, "F4": -0.8}, "mean_basin_volumes_Å3": {"Li": 3.0, "V": 7.0, "O": 14.4, "F": 14.9}}, "ground_state": {"method": "r²SCAN+U", "program": "our DFT code", "energy_above_hull_meV_per_atom": 19, "magnetic_order": "ferromagnetic", "kind_of_order_is_decided_in_this_method": false}, "notes_on_the_results": {"notes": ["The remaining notes are on the crystal's structure and ground state.", "Another structure of this formula, one from the Materials Project in space group Cc too but with its atoms arranged differently, lies 12 meV per atom below the crystal.", "The magnetic order is undecided, since the lowest states are too close to rank with confidence."]}, "run_times": {"this_property": ["Our DFT code, r²SCAN+U single point with Bader charges (16 atoms, 240 k-points, spin-polarised): 29 s on 16 vCPUs (AMD EPYC)."]}}